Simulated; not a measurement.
{"material": "amorphous Si₅₉Ge₃₀B₁₁ oxide", "family": "silicate glasses and oxynitrides", "design": {"base": "Si", "second": "B", "second_percent": 11, "third": "Ge", "third_percent": 30, "fourth": null, "fourth_percent": 0, "nitrogen": 0}, "nominal_atomic_percent": {"B": 3.74, "Ge": 10.19, "O": 66.04, "Si": 20.03}, "method": "One cell of this glass, which learned potentials quenched from the melt and DFT then relaxed. One cell's values scatter about the glass's. Springs kept the hot anions from pairing. So fast a quench leaves more disorder than a real glass has, and the composition may really crystallise or unmix. VASP then calculated the cells in r²SCAN+rVV10 at one k-point, without spin. A cell counts as relaxed if no force is over 0.15 eV/Å. A learned potential proposes how the ions follow a strain or a field, and directions in which it slides are pinned. That can leave one cell's modulus a fifth too high. The moduli are Voigt's averages, an upper bound. Neighbours are counted within 1.32 times the cation's usual distance to its three nearest anions, and their means are over the cations. The mean bond length averages each kind of bond's median. The formation energy is from the elements' crystals and molecules, whose runs had their own cutoff and k-meshes, with no correction. The electrons' responses are plain r²SCAN's. The spectrum is of independent electrons on a finer mesh, with the empty bands raised by HSE06's shift. Tauc's line is fitted where α is 30,000 to 200,000 per cm, and no gap is given where it ends well below the cells' lowest transitions. The index is at 633 nm, from ε∞ in a finite field, with that spectrum's dispersion.", "check_against_measurements": {"summary": "Against measurements on dense films and bulk glasses of oxides and oxynitrides, this method's mean error, and its root-mean-square error in a change, were: density 1% low and 5% (45 cases); Young's modulus 18% low and 21% (29 cases); index 1% high and 3% (34 cases); dielectric constant κ 3% low and 37% (76 cases); Tauc gap 13% low and 23% (31 cases, and 1 with no value). Over amorphous materials of all sorts, they were 1% high and 2% for 50 bond lengths, and 1% high and 13% for 53 coordination numbers. No formation energy or thermal conductivity was compared.", "properties": {"density": {"bar": "met", "least_change_taken_as_resolved": "12%"}, "Young's modulus": {"bar": "missed, with an error in a change of 21% (23% among films), against a bar of 11% and 64% for predicting no change", "least_change_taken_as_resolved": "26%"}, "refractive index": {"bar": "missed, with an error in a change of 4.1% among films, against a bar of 3.5% and 19% for predicting no change", "least_change_taken_as_resolved": "7%"}, "dielectric constant κ": {"bar": "missed, with an error in a change of 37% (45% among films), against a bar of 15% and 90% for predicting no change", "least_change_taken_as_resolved": "57%"}, "Tauc gap": {"bar": "missed, with an error in a change of 23%, against a bar of 9% and 39% for predicting no change", "least_change_taken_as_resolved": "26%"}, "mean bond length": {"bar": "missed, with an error in a change of 2.7% among films, against a bar of 2% and 22% for predicting no change", "least_change_taken_as_resolved": "4%"}, "mean coordination number": {"bar": "missed, with an error in a change of 13% (15% among films), against a bar of 10% and 69% for predicting no change", "least_change_taken_as_resolved": "17%"}}}, "atoms_in_the_cell": {"B": 4, "Ge": 10, "O": 66, "Si": 20}, "density_g_per_cm3": 2.759, "youngs_modulus_gpa": 53.635, "mean_coordination": 3.853, "mean_bond_length_angstrom": 1.633, "formation_energy_ev_per_atom": -2.527, "static_dielectric_constant": 4.41, "refractive_index": 1.537, "tauc_gap_ev": 5.69, "bulk_modulus_gpa": 30.077, "shear_modulus_gpa": 22.296, "electronic_dielectric_constant": 2.331, "hse06_gap_between_levels_at_gamma_ev": 5.038, "failures": [], "structure_from_the_learned_potential": {"cubic_cell_side_angstrom": 11.347, "positions_angstrom": {"B": [[0.19, 5.134, 6.645], [2.166, 7.258, 0.737], [5.774, 7.59, 4.097], [3.817, 5.574, 1.706]], "Ge": [[4.39, 0.035, 0.937], [8.617, 2.254, 5.88], [10.191, 1.963, 3.247], [5.118, 1.096, 8.023], [2.755, 10.817, 3.573], [9.048, 6.628, 6.689], [9.39, 9.43, 5.282], [9.292, 7.853, 9.668], [7.092, 7.139, 2.365], [9.532, 2.046, 8.272]], "O": [[3.695, 1.565, 7.15], [2.15, 8.578, 0.398], [0.364, 2.742, 3.613], [5.873, 11.266, 6.981], [3.18, 0.785, 4.643], [8.137, 5.011, 10.42], [8.377, 0.236, 10.877], [10.436, 0.795, 1.954], [9.313, 1.258, 4.621], [4.068, 10.581, 2.476], [7.483, 1.006, 1.84], [2.568, 4.148, 4.488], [6.388, 8.746, 7.157], [10.653, 6.88, 10.097], [9.869, 3.322, 9.376], [3.349, 6.669, 1.038], [7.968, 1.675, 7.457], [8.796, 7.55, 2.222], [1.921, 9.598, 9.321], [4.643, 3.121, 3.304], [7.328, 3.321, 5.391], [5.758, 5.819, 9.858], [4.984, 7.897, 5.163], [1.496, 2.337, 5.975], [5.123, 4.726, 5.323], [5.915, 10.811, 0.369], [10.021, 0.487, 8.87], [3.255, 10.914, 11.075], [10.441, 5.721, 7.202], [7.605, 5.711, 6.406], [5.468, 1.587, 9.534], [4.35, 1.764, 1.073], [3.759, 8.856, 7.428], [7.777, 7.562, 10.489], [8.319, 10.344, 6.284], [2.183, 9.515, 4.612], [6.648, 6.489, 3.978], [1.356, 11.21, 2.627], [3.576, 4.768, 8.763], [9.803, 9.48, 9.99], [8.876, 7.771, 7.985], [10.115, 2.732, 6.75], [8.077, 9.777, 1.276], [1.718, 11.166, 6.616], [5.896, 8.361, 2.941], [5.967, 4.195, 7.674], [7.662, 10.383, 8.776], [1.22, 5.047, 9.973], [0.996, 6.528, 0.781], [9.375, 7.678, 5.336], [0.678, 10.769, 0.127], [4.096, 4.399, 1.055], [10.504, 4.682, 0.188], [11.009, 10.04, 5.384], [1.369, 5.063, 7.338], [8.929, 3.077, 2.735], [4.048, 5.691, 3.061], [10.682, 9.496, 1.935], [1.22, 8.622, 6.962], [4.964, 6.567, 7.471], [8.781, 9.791, 3.715], [0.154, 4.619, 5.384], [2.335, 7.077, 8.797], [6.49, 3.387, 1.516], [8.662, 2.748, 0.228], [6.589, 6.201, 0.992]], "Si": [[7.868, 2.564, 1.61], [9.144, 9.149, 2.288], [8.977, 10.818, 9.607], [9.294, 3.945, 10.747], [1.976, 9.948, 10.905], [1.158, 3.454, 4.857], [7.045, 6.141, 10.774], [1.181, 9.821, 5.873], [0.12, 10.902, 1.651], [7.073, 10.196, 7.3], [7.434, 11.148, 0.758], [6.516, 4.522, 6.154], [0.168, 5.802, 10.948], [5.076, 5.307, 8.481], [2.543, 1.12, 6.105], [4.898, 3.127, 1.705], [2.12, 5.471, 8.709], [2.325, 8.55, 8.156], [5.004, 8.014, 6.788], [4.111, 4.422, 4.1]]}}, "structure_relaxed_by_dft": {"cubic_cell_side_angstrom": 11.284, "positions_angstrom": {"B": [[0.161, 5.072, 6.636], [2.145, 7.272, 0.755], [5.758, 7.541, 4.077], [3.804, 5.589, 1.68]], "Ge": [[4.367, 0.043, 0.867], [8.565, 2.218, 5.854], [10.113, 1.955, 3.221], [5.119, 1.136, 8.038], [2.755, 10.775, 3.536], [8.993, 6.597, 6.655], [9.331, 9.389, 5.238], [9.256, 7.812, 9.629], [7.089, 7.082, 2.351], [9.517, 2.037, 8.235]], "O": [[3.684, 1.576, 7.155], [2.1, 8.59, 0.418], [0.351, 2.731, 3.578], [5.833, 11.205, 7.001], [3.201, 0.781, 4.631], [8.115, 4.996, 10.317], [8.373, 0.256, 10.811], [10.35, 0.8, 1.919], [9.237, 1.216, 4.582], [4.05, 10.53, 2.415], [7.424, 0.99, 1.828], [2.536, 4.156, 4.462], [6.343, 8.677, 7.159], [10.604, 6.817, 10.052], [9.878, 3.311, 9.337], [3.343, 6.695, 1.026], [7.925, 1.673, 7.449], [8.796, 7.477, 2.186], [1.85, 9.523, 9.238], [4.584, 3.112, 3.26], [7.293, 3.305, 5.357], [5.719, 5.783, 9.806], [4.961, 7.844, 5.138], [1.49, 2.317, 5.94], [5.085, 4.703, 5.295], [5.893, 10.739, 0.316], [10.029, 0.47, 8.8], [3.245, 10.86, 10.927], [10.353, 5.662, 7.198], [7.529, 5.697, 6.42], [5.483, 1.614, 9.557], [4.282, 1.768, 1.021], [3.711, 8.785, 7.384], [7.731, 7.536, 10.441], [8.237, 10.297, 6.224], [2.167, 9.457, 4.551], [6.647, 6.44, 3.967], [1.35, 11.208, 2.609], [3.543, 4.694, 8.749], [9.811, 9.423, 9.968], [8.856, 7.763, 7.94], [10.079, 2.704, 6.694], [8.052, 9.701, 1.231], [1.737, 11.082, 6.588], [5.888, 8.31, 2.914], [5.916, 4.123, 7.64], [7.671, 10.295, 8.742], [1.225, 4.988, 9.999], [0.984, 6.525, 0.827], [9.331, 7.632, 5.294], [0.669, 10.78, 0.093], [4.05, 4.41, 1.019], [10.43, 4.658, 0.258], [10.94, 10.03, 5.345], [1.327, 4.954, 7.347], [8.849, 3.08, 2.727], [4.04, 5.69, 3.038], [10.662, 9.444, 1.908], [1.181, 8.535, 6.883], [4.907, 6.495, 7.427], [8.726, 9.726, 3.664], [0.131, 4.6, 5.357], [2.283, 7.001, 8.748], [6.429, 3.376, 1.482], [8.597, 2.732, 0.217], [6.563, 6.131, 0.993]], "Si": [[7.8, 2.552, 1.596], [9.123, 9.083, 2.246], [8.987, 10.754, 9.558], [9.256, 3.926, 10.693], [1.937, 9.922, 10.804], [1.138, 3.438, 4.829], [7.011, 6.103, 10.709], [1.173, 9.761, 5.821], [0.125, 10.872, 1.623], [7.032, 10.128, 7.286], [7.407, 11.079, 0.73], [6.472, 4.491, 6.128], [0.167, 5.766, 10.949], [5.032, 5.243, 8.446], [2.551, 1.113, 6.092], [4.838, 3.125, 1.66], [2.085, 5.391, 8.702], [2.271, 8.466, 8.091], [4.965, 7.95, 6.762], [4.077, 4.414, 4.072]]}}, "run_times": ["melt and quench on the learned potential PET-MAD-S 1.6 (with VASP's single points, to correct its pressure), 6 runs (98 to 100 atoms): 6,222 to 13,178 s each on 4 vCPUs (AMD EPYC).", "r²SCAN+rVV10 relaxation in VASP, 6 runs (98 to 100 atoms): 395 to 1,220 s each on 16 vCPUs (AMD EPYC, Intel Xeon).", "r²SCAN response to a field in VASP, 4 runs (100 atoms): 1,898 to 2,149 s each on 16 vCPUs (AMD EPYC).", "r²SCAN response to a field in VASP (again, by damped steps, as the Born charges had missed their sum rule), 3 runs (100 atoms): 2,402 to 3,167 s each on 16 vCPUs (AMD EPYC).", "r²SCAN+rVV10 force constants in VASP, 4 runs (100 atoms): 999 to 1,543 s each on 16 vCPUs (AMD EPYC).", "r²SCAN+rVV10 elastic constants in VASP, 6 runs (98 to 100 atoms): 1,985 to 2,795 s each on 16 vCPUs (AMD EPYC).", "HSE06 levels in VASP, 4 runs (100 atoms): 169 to 328 s each on 16 vCPUs (AMD EPYC, Intel Xeon).", "r²SCAN optical spectrum in VASP, 4 runs (100 atoms): 737 to 1,221 s each on 16 vCPUs (AMD EPYC)."]}